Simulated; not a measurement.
{"formula": "NbPdPt", "space_group": "Pmmm", "property": "relaxed structure and formation energy", "method": {"name": "r²SCAN", "program": "our DFT code", "known_error": "On alloys and other crystals with few anions or none in our tests, it missed measured formation enthalpies by 0.05 eV per atom and volumes by 1.5% on average. Its competing phases and elements may have used any of our builds. Put on one zero, their energies agreed within 0.13 meV per atom in nine of ten, but about one magnetic run in fifty ended in another state."}, "notes": ["A learned potential took the relaxation's first steps, and DFT finished it. No distortion of lower symmetry was looked for, except any that an order of spins or orbitals brings, so the crystal may be unstable against one.", "The values with spin–orbit coupling rest on a further run, with no atom moved. All the others leave it out. In our tests on six compounds, our DFT code and VASP differed by 0.01 eV per atom on average in the coupling's effect on the formation energy.", "The hull is built from a list of measured and predicted phases of these elements, in the same method. Most of those were relaxed by a learned potential and then loosely by DFT, which in a few left the potential's cell as it was.", "In our tests the cohesive energies of 22 transition metals missed by 0.4 eV per atom on average, and a compound carries its elements' errors in proportion.", "The states at the Fermi level are averaged over about 0.1 eV.", "A label such as Nb1 counts that element's sites, in the structure's order.", "The formation energy is relative to bcc Nb, fcc Pd (ferromagnetic in r²SCAN, unlike the real metal; the moments lower that metal by about 10 meV per Pd atom) and fcc Pt."], "structure": {"cell": {"a": 2.821, "b": 3.946, "c": 8.458}, "sites": [["Nb", "1a", 0, 0, 0], ["Nb", "1h", 0.5, 0.5, 0.5], ["Pd", "2q", 0, 0, 0.3364], ["Pt", "2t", 0.5, 0.5, 0.1675]], "relaxed_in": "r²SCAN", "before_relaxation": {"source": "a calculated one from the Open Quantum Materials Database", "space_group": "Pmmm", "cell": {"a": 2.835, "b": 3.981, "c": 8.498}, "sites": [["Nb", "1a", 0, 0, 0], ["Nb", "1h", 0.5, 0.5, 0.5], ["Pd", "2q", 0, 0, 0.3364], ["Pt", "2t", 0.5, 0.5, 0.1674]]}}, "values": {"formation_energy_eV_per_atom": -0.621, "energy_above_hull_meV_per_atom": 32, "cohesive_energy_eV_per_atom": 6.02, "band_gap_eV": 0.0, "states_at_fermi_level_per_eV_per_atom": 0.58, "unenhanced_sommerfeld_coefficient_mJ_per_K2_per_mol_of_atoms": 1.38, "density_g_per_cm3": 13.91, "volume_Å3_per_atom": 15.69, "magnetic_order": "none", "formation_energy_with_spin_orbit_eV_per_atom": -0.609, "band_gap_with_spin_orbit_eV": 0.0, "states_at_fermi_level_with_spin_orbit_per_eV_per_atom": 0.59, "dimensions_of_bonding": 3, "is_polar": false, "nearest_neighbours_Å": {"Pd–Pd": 2.77, "Nb–Pd": 2.79, "Nb–Pt": 2.81}, "neighbours": {"Nb1": "8 Pt at 2.81 Å, 2 Nb at 2.82 Å and 2 Pd at 2.85 Å [cuboctahedron]", "Nb2": "8 Pd at 2.79 Å, 2 Pt at 2.81 Å and 2 Nb at 2.82 Å [cuboctahedron]", "Pd": "3 Pd (1 at 2.77 and 2 at 2.82 Å), 5 Nb (4 at 2.79 and 1 at 2.85 Å) and 4 Pt at 2.81 Å [cuboctahedron]", "Pt": "5 Nb at 2.81 Å, 4 Pd at 2.81 Å and 3 Pt (2 at 2.82 and 1 at 2.83 Å) [cuboctahedron]"}, "lowest_mixture_of_other_formulas": [{"formula": "NbPt", "space_group": "P4/mmm", "share_of_atoms": 0.333, "formation_energy_eV_per_atom": -0.71, "structure_is_by_analogy": true}, {"formula": "NbPdPt2", "space_group": "Pmmn", "share_of_atoms": 0.333, "formation_energy_eV_per_atom": -0.683, "structure_is_by_analogy": true}, {"formula": "NbPd3", "space_group": "Pmmn", "share_of_atoms": 0.333, "formation_energy_eV_per_atom": -0.442, "structure_is_from": "the Materials Project"}], "energy_above_that_mixture_meV_per_atom": -9}, "notes_on_the_results": {"notes": ["The crystal lies 32 meV per atom above another structure of this formula, one from OQMD in space group Cmcm. That structure has a formation energy of −0.652 eV per atom and 15.7 Å³ per atom, and is listed with 6 atoms in its primitive cell. On its own mesh of k-points, that structure's gap is zero in r²SCAN.", "No lower state came from starting with parallel or opposed spins."]}, "run_times": {"relaxation_and_ground_state": ["The learned potential PET-MAD, first guess at the structure, which DFT may not use (6 atoms): 13 s on 4 vCPUs (AMD EPYC).", "Our DFT code, r²SCAN single point, 12 runs: from 9 s (6 atoms, 360 k-points, light settings) to 68 s (12 atoms, 162 k-points, spin-polarised, light settings) on 4 vCPUs (Intel Xeon), summing to 5.0 min.", "Our DFT code, r²SCAN single point (12 atoms, 180 k-points, spin-polarised, light settings): 14 s on 16 vCPUs (Intel Xeon).", "Our DFT code, r²SCAN relaxation (6 atoms, 378 k-points, 6 steps): 27 s on 4 vCPUs (Intel Xeon).", "Our DFT code, r²SCAN relaxation (6 atoms, 936 k-points, 5 steps): 13 s on 16 vCPUs (Intel Xeon).", "Our DFT code, r²SCAN single point with band energies (6 atoms, 480 k-points, bands at 391 k-points): 8 s on 16 vCPUs (Intel Xeon).", "Our DFT code, r²SCAN single point with density of states (6 atoms, 216 k-points, 1,728-point k-mesh for the density of states): 20 s on 4 vCPUs (Intel Xeon).", "Our DFT code, r²SCAN+SOC single point with density of states (6 atoms, 216 k-points, 1,728-point k-mesh for the density of states): 24 s on 16 vCPUs (Intel Xeon).", "Together these used 40 vCPU-minutes."]}}